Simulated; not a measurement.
{"formula": "HgAs2O6", "space_group": "P-31m", "property": "dielectric response", "method": {"name": "r²SCAN perturbation theory, at 0 K", "program": "dft", "known_error": "In our tests against measurements, in r²SCAN, electronic permittivities of main-group and closed-shell compounds were typically 4% too high (65 crystals), and static ones under 20 were 4% off (85, mostly measured at room temperature)."}, "notes": ["The indices and the reflectance, at normal incidence, hold well below the gap and above the vibrations, and the polarisability is by Clausius and Mossotti's relation. A single permittivity is a mean over directions, and the single index and the reflectance follow from the mean electronic permittivity. The principal indices are listed lowest first, and the birefringence is their spread.", "Tensors have x along a and y in the plane of a and b, and a Born tensor is that of the atom at its site's listed position, with a row for each direction of the field.", "The listed frequencies are harmonic, at Γ and transverse, with each degenerate set given once. Stability away from Γ wasn't calculated.", "The values leave out spin–orbit coupling.", "The remaining notes are on the crystal's structure and ground state.", "The gap in r²SCAN is typically 20 to 30% too narrow, by our tests."], "values": {"static_permittivity": 12.7, "electronic_permittivity": 4.35, "ionic_permittivity": 8.34, "refractive_index": 2.09, "principal_refractive_indices": [2.049, 2.104, 2.104], "birefringence": 0.055, "reflectance_below_the_gap": 0.124, "electronic_polarisability_Å3_per_formula_unit": 13.0, "static_permittivity_tensor": [[13.6, 0, 0], [0, 13.6, 0], [0, 0, 10.8]], "electronic_permittivity_tensor": [[4.43, 0, 0], [0, 4.43, 0], [0, 0, 4.2]], "born_charges_e": [{"site": "Hg", "mean": 3.01, "tensor": [[2.77, 0, 0], [0, 2.77, 0], [0, 0, 3.48]]}, {"site": "As", "mean": 4.43, "tensor": [[4.99, 0, 0], [0, 4.99, 0], [0, 0, 3.32]]}, {"site": "O", "mean": -1.98, "tensor": [[-1.79, 0, -0.62], [0, -2.46, 0], [-0.54, 0, -1.69]]}], "infrared_active_frequencies_cm-1": [97, 113, 332, 352, 522, 597, 635], "permittivity_that_each_adds": [2.3, 1.64, 0.01, 1.83, 1.98, 0.02, 0.55], "other_optical_frequencies_cm-1": [198, 264, 376, 401, 515, 639, 701, 734, 736], "highest_polar_longitudinal_frequency_cm-1": 751}, "structure": {"cell": {"a": 4.87, "c": 5.039}, "sites": [["Hg", "1a", 0, 0, 0], ["As", "2d", "1/3", "2/3", 0.5], ["O", "6k", 0.379, 0, 0.2968]], "relaxed_in": "r²SCAN", "starting_structure": "a measured one from the Crystallography Open Database"}, "ground_state": {"method": "r²SCAN", "program": "dft", "energy_above_hull_meV_per_atom": 0, "magnetic_order": "none"}, "notes_on_the_results": {"notes": ["Of the 8.34 that the ions add to the mean permittivity, 2.30 comes from the vibration at 97 cm⁻¹ (kinetic energy 55% Hg, 27% As and 18% O), 1.98 from that at 522 cm⁻¹ (81% O and 19% As) and 1.83 from that at 352 cm⁻¹ (80% O and 20% As). The polar vibrations' mean frequency, weighted by what each adds and taken over inverse squares, is 145 cm⁻¹.", "The lowest optical vibration's kinetic energy is 55% Hg, 27% As and 18% O, and the highest one's 98% O.", "The structure's symmetry forbids piezoelectricity."]}, "run_times": {"this_property": ["r²SCAN DFPT Γ-point phonons, permittivity and Born charges with their ground state (9 atoms, 150 k-points, further k-points of its own for the field's response): 18 s on 16 vCPUs (AMD EPYC)."]}}